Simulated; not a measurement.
{"formula": "LaY7O12", "space_group": "C2/c", "property": "core-level binding energy in X-ray photoemission", "of": {"line": "Y 3d5/2"}, "method": {"name": "HSE06 without the valence electrons' spin–orbit coupling, with a core electron taken out of one atom in a supercell of 40 atoms, and the valence electrons relaxed (ΔSCF)", "program": "dft", "known_error": "In our tests without moments, this calculation in HSE06 put 15 measured lines of elements past Ti too low by 0.4 to 2.8 eV, so only differences between one element's crystals should be set against measurements."}, "notes": ["The hole leaves the supercell charged. The DFT code adds 0.65 eV for its periodic images, with the electrons' permittivity of 3.8 that it gives in r²SCAN.", "Counted from the valence band's top, an energy tells as much of that top as of the atom's charge, and a spectrum that is counted from the Fermi level would lie higher.", "The sites of Y are numbered as the structure lists them, and a value without a site is the mean over its atoms.", "The energies are the calculation's own, with no measured line to set their scale. In the supercell, the DFT code's search for a lower state of the electrons was off. Satellites, vibrations and surfaces are left out.", "The remaining notes are on the crystal's structure and ground state.", "The gap in r²SCAN is typically 20 to 30% too narrow, by our tests."], "values": {"binding_energy_from_the_valence_band_top_eV": 152.93, "binding_energy_from_the_valence_band_top_by_site_eV": {"Y1": 152.91, "Y2": 152.94, "Y3": 152.93, "Y4": 152.93, "Y5": 152.93}, "counted_from": "the valence band's top"}, "structure": {"cell": {"a": 15.083, "b": 10.706, "c": 10.697, "beta": 134.75}, "sites": [["La", "4a", 0, 0, 0], ["Y", "4b", 0, 0.5, 0], ["Y", "4e", 0, 0.2235, 0.25], ["Y", "4e", 0, 0.7151, 0.25], ["Y", "8f", 0.2194, 0.2513, 0.721], ["Y", "8f", 0.2463, 0.4982, 0.5269], ["O", "8f", 0.0967, 0.3718, 0.4577], ["O", "8f", 0.1067, 0.1333, 0.7555], ["O", "8f", 0.1278, 0.3584, 0.0296], ["O", "8f", 0.1333, 0.1453, 0.2381], ["O", "8f", 0.1407, 0.404, 0.7699], ["O", "8f", 0.1463, 0.107, 0.5146]], "relaxed_in": "r²SCAN", "starting_structure": "an ordered model of a disordered alloy, made by putting other elements into a structure from the Materials Project or the Crystallography Open Database and relaxing it with the learned potential PET-OMat"}, "ground_state": {"method": "r²SCAN", "program": "dft", "energy_above_hull_meV_per_atom": 13, "magnetic_order": "none"}, "notes_on_the_results": {"notes": ["The same calculation in plain r²SCAN gives a mean of 154.95 eV. Part of that difference is the core's own, and alike in all of the element's crystals."]}, "run_times": {"this_property": ["HSE06 single point (40 atoms, 2×2×2 k-mesh): 28 s on 16 vCPUs (AMD EPYC).", "r²SCAN DFPT permittivity and Born charges with their ground state (40 atoms, 24 k-points, further k-points of its own for the field's response): 34 s on 16 vCPUs (AMD EPYC).", "pydefect, image-charge correction: 2 s on 4 vCPUs (AMD EPYC).", "HSE06 ΔSCF core-level binding energy from a ground state and a spin-polarised core-hole run, 5 runs (40 atoms, 2×2×2 k-mesh): 11 to 20 min each on 16 vCPUs (AMD EPYC), summing to 81 min.", "r²SCAN single point (40 atoms, 2×2×2 k-mesh): 13 s on 4 vCPUs (AMD EPYC).", "r²SCAN ΔSCF core-level binding energy from a ground state and a spin-polarised core-hole run, 5 runs (40 atoms, 2×2×2 k-mesh): 28 to 38 s each on 16 vCPUs (AMD EPYC), summing to 2.6 min.", "Together these used 23 vCPU-hours."]}}